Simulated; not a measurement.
{"formula": "MgTi4(PO4)6", "space_group": "R-3", "property": "lattice thermal conductivity", "of": {"temperature_K": 300}, "method": {"name": "the phonons' Boltzmann equation with three-phonon, four-phonon and isotope scattering, and wave-like tunnelling between branches, on forces from r²SCAN", "program": "The DFT code, phono3py 4.13 and FourPhonon 1.3, with our own scripts for the force constants", "known_error": "In our test of r²SCAN near 300 K on 44 crystals that are bonded in three dimensions, it lay typically 13% above single crystals' measured values and 50% above polycrystals', and one in ten was off by a factor of 2."}, "notes": ["The crystal is taken as perfectly ordered, and any mixing of its elements on one kind of site, as in a solid solution, would usually lower the conductivity, and greatly if their masses differ widely.", "The conductivity is a mean over directions, for the perfect lattice as it is at 0 K, whether or not that survives to this temperature.", "The force constants were fitted to the forces in 48 randomly displaced supercells, with Born charges found by perturbation theory with r²SCAN.", "The strongest bonds set the cubic forces' share, which says little of a loosely held atom.", "The carriers' medians are weighted by the heat that each mode carries, and that of the free path needn't be the product of the other two. These medians follow whichever modes still carry the heat, so more scattering can raise them.", "Branches are counted from the lowest at each wavevector.", "The phonons' mesh has 225 wavevectors, and a listed mode's share of the heat is that of all its equivalent wavevectors together. The modes nearest Γ also stand for the longer waves that the mesh misses, so their shares, and those of the lowest frequencies, depend on the mesh. The four-phonon rates are sampled at random, so the lifetime and share of a mode that is scattered mostly that way can be far off.", "Tunnelling between branches is in the conductivity, and is left out of the shares of the heat and of the medians.", "An element's sites are numbered in the order in which the structure lists them.", "Wavevectors q are in the reciprocal axes of the conventional cell.", "The remaining notes are on the crystal's structure and ground state.", "In a wide-gap oxide of Ti, V, Nb, Ta, Mo or W, the gap in r²SCAN is typically 0 to 15% below the measured edge of absorption, by our tests."], "structure": {"cell": {"a": 8.577, "c": 20.561}, "sites": [["Mg", "3a", 0, 0, 0], ["Ti", "6c", 0, 0, 0.146], ["Ti", "6c", 0, 0, 0.3687], ["P", "18f", 0.008, 0.2925, 0.7461], ["O", "18f", 0.0124, 0.1922, 0.8081], ["O", "18f", 0.0091, 0.1904, 0.6865], ["O", "18f", 0.0218, 0.1964, 0.4191], ["O", "18f", 0.0276, 0.8433, 0.9241]], "relaxed_in": "r²SCAN", "starting_structure": "a calculated one from the Materials Project"}, "values": {"conductivity_W_per_m_K": 3.0, "conductivity_by_axis_W_per_m_K": {"a": 3.3, "b": 3.3, "c": 2.5}, "isotopically_pure_conductivity_W_per_m_K": 3.0, "conductivity_in_100_nm_grains_W_per_m_K": 2.4, "conductivity_by_axis_within_one_100_nm_grain_W_per_m_K": {"a": 2.5, "b": 2.5, "c": 2.0}, "frequency_below_which_heat_is_carried_in_100_nm_grains_cm-1": {"50%": 77, "90%": 270}, "percent_of_heat_by_the_lowest_three_branches_in_100_nm_grains": 56, "lattice_thermal_diffusivity_mm2_per_s": 1.4, "isochoric_heat_capacity_MJ_per_m3_K": 2.13, "heat_carriers": {"median_free_path_nm": 36, "median_speed_km_per_s": 3.8, "median_lifetime_ps": 5.3, "percent_of_heat_capacity_that_carries_half_the_heat": 0.39}, "frequency_below_which_heat_is_carried_cm-1": {"50%": 63, "90%": 229}, "percent_of_heat_by_frequency_cm-1": {"0 to 50": 42, "50 to 100": 28, "100 to 150": 12, "150 to 200": 6, "200 to 250": 4, "250 to 300": 2, "300 to 350": 2, "over 350": 5}, "percent_of_heat_by_branch": {"1": 19, "2": 35, "3": 13, "4": 1, "5": 1, "6": 1, "7 to 105": 29}, "modes_that_carry_the_most_heat": [{"branch": 2, "at": "q = (1/5, 0, 0)", "equivalent_wavevectors": 6, "frequency_cm-1": 43, "speed_km_per_s": 4.8, "lifetime_ps": 26, "percent_of_heat": 13.3}, {"branch": 3, "at": "q = (1/5, 0, 0)", "equivalent_wavevectors": 6, "frequency_cm-1": 77, "speed_km_per_s": 7.5, "lifetime_ps": 5.3, "percent_of_heat": 6.7}, {"branch": 2, "at": "q = (1/5, 0, 1/3)", "equivalent_wavevectors": 6, "frequency_cm-1": 50, "speed_km_per_s": 4.5, "lifetime_ps": 15, "percent_of_heat": 5.6}, {"branch": 2, "at": "q = (0, 1/5, 1/3)", "equivalent_wavevectors": 6, "frequency_cm-1": 45, "speed_km_per_s": 4.2, "lifetime_ps": 18, "percent_of_heat": 5.5}, {"branch": 1, "at": "q = (0, 1/5, 1/3)", "equivalent_wavevectors": 6, "frequency_cm-1": 44, "speed_km_per_s": 3.9, "lifetime_ps": 12, "percent_of_heat": 3.3}, {"branch": 1, "at": "q = (1/5, 0, 1/3)", "equivalent_wavevectors": 6, "frequency_cm-1": 45, "speed_km_per_s": 3.9, "lifetime_ps": 12, "percent_of_heat": 3.2}, {"branch": 1, "at": "q = (1/5, 0, 0)", "equivalent_wavevectors": 6, "frequency_cm-1": 36, "speed_km_per_s": 3.5, "lifetime_ps": 11, "percent_of_heat": 3.1}, {"branch": 3, "at": "q = (0, 0, 1/3)", "equivalent_wavevectors": 2, "frequency_cm-1": 37, "speed_km_per_s": 6.5, "lifetime_ps": 13, "percent_of_heat": 2.3}], "heat_capacity_weighted_anharmonic_linewidth_percent_of_frequency": 2.7, "cubic_forces_at_classical_thermal_displacements_percent_of_harmonic": 13, "four_phonon_percent_of_heat_carrying_phonons_scattering": 16, "tunnelling_percent_of_conductivity": 23}, "ground_state": {"method": "r²SCAN", "program": "dft", "energy_above_hull_meV_per_atom": 0, "magnetic_order": "none"}, "notes_on_the_results": {"notes": ["The conductivity would be 18% higher without four-phonon scattering, and unchanged in the relaxation-time approximation.", "Our own correction for the longest sound waves, which phono3py's mesh samples poorly, gives 15% of the conductivity.", "The grains' walls are taken to scatter every phonon. The conductivity in grains includes 0.70 W/(m K) of tunnelling, which was calculated again with the walls' scattering added to the modes' widths. The values by axis within one grain include tunnelling.", "Tunnelling isn't calculated again for the mean values without four-phonon scattering and with one isotope of each element, but is held at 0.70 W/(m K).", "By the fitted force constants, the lowest optical mode at Γ is 93 cm⁻¹, with 88% of its kinetic energy on O (47% on O2 and 30% on O1); and the lowest mode of the waves that double the cell, at q = (1/2, 0, 1/2), is 58 cm⁻¹, with 60% of its kinetic energy on O (19% on O1 and 16% on O4), 19% on P and 17% on Ti (13% on Ti2). A mode can be low because its atoms are heavy, so these shares needn't show which atom is held most loosely.", "A separate calculation of its harmonic spectrum, by frozen waves, found no imaginary mode at its own wavevectors."]}, "run_times": {"this_property": ["Drawing of randomly displaced supercells: 4 s on 4 vCPUs (AMD EPYC).", "r²SCAN single point, 52 runs: from 6 s (105 atoms, 2 k-points) to 42 s (175 atoms, 4 k-points) on 16 vCPUs, summing to 15 min.", "r²SCAN DFPT permittivity and Born charges with their ground state (35 atoms, 3×3×3 k-mesh, further k-points of its own for the field's response): 24 s on 16 vCPUs (AMD EPYC).", "phono3py and FourPhonon, phonon Boltzmann transport with three-phonon scattering and randomly sampled four-phonon processes, after a fit of force constants to given forces (35 atoms, 225 three-phonon q-points): 10 min on 16 vCPUs (AMD EPYC).", "Together these used 6.9 vCPU-hours."]}}